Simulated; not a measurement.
{"formula": "AgGaSe2", "space_group": "I-42d", "property": "the elastic constants, and the bulk, shear and Young's moduli", "method": {"name": "small strains, starting from the crystal as relaxed in BLYP", "program": "our DFT code", "run_in": "BLYP", "as_run": ["Our DFT code strained the relaxed crystal, in BLYP."], "in_general": "The cell is strained slightly along each independent direction, its atoms are relaxed, and the elastic constants are read from the stresses, in the ground state's own method and magnetic order. The moduli are Hill's means for a dense polycrystal at 0 K. They say how a perfect crystal gives at first, and nothing of when it yields or breaks. Our DFT code, VASP or ABINIT gives the forces and stresses, and our own scripts fit the constants to them. Outside our DFT code they also relax the atoms, and they correct VASP's stress for its cutoff."}, "notes": ["Our DFT code strained the relaxed crystal, in BLYP."], "values": {"bulk_modulus_in_GPa": 42, "shear_modulus_in_GPa": 18, "Young's_modulus_in_GPa": 47}, "structure": {"cell": {"a": 6.18, "c": 11.522}, "sites": [["Ag", "4a", 0, 0, 0], ["Ga", "4b", 0, 0, 0.5], ["Se", "8d", 0.281, 0.25, 0.125]], "relaxed_in": "BLYP", "starting_structure": "a measured one from the Crystallography Open Database"}, "notes_on_the_results": {"notes": ["Elastic constants in GPa (atoms relaxed under strains of about 2%, x along a and y in the plane of a and b): C₁₁ = 58.7, C₁₂ = 33.8, C₁₃ = 34.0, C₃₃ = 53.1, C₄₄ = 23.7, C₆₆ = 24.0.", "A polycrystal, by Hill's mean: bulk modulus 41.5 GPa, shear modulus 17.7 GPa, Young's modulus 46.5 GPa, Poisson's ratio 0.31."]}, "run_times": {"this_calculation": ["Our DFT code, BLYP relaxation in a fixed cell for the elastic constants, 4 runs (8 atoms, 11×11×11 k-mesh): from 99 s to 3.0 min (both of those: 6 steps) on 16 vCPUs, summing to 9.3 min."]}}